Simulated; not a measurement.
{"formula": "CaGa2S4", "space_group": "Fddd", "property": "point defect", "of": {"defect": "Ga on Ca's site", "site": ["Ca", "8a", 0.125, 0.125, 0.125]}, "method": {"name": "r²SCAN supercell at one k-point, searched from several starting structures in PBEsol, corrected for its size, and set against HSE06's band edges", "program": "VASP 6.6.1, with our DFT code for the band edges and the permittivity, and pydefect 0.10.1 for the correction"}, "notes": ["The remaining notes are on the crystal's structure and ground state.", "The gap in r²SCAN is typically 20 to 30% too narrow, by our tests."], "caution": "Some of these results are doubtful; see the notes after them.", "structure": {"origin_choice": 2, "cell": {"a": 12.15, "b": 20.129, "c": 20.23}, "sites": [["Ca", "8a", 0.125, 0.125, 0.125], ["Ca", "8b", 0.125, 0.125, 0.625], ["Ca", "16g", 0.125, 0.125, 0.3728], ["Ga", "32h", 0.0861, 0.3043, 0.2498], ["Ga", "32h", 0.1243, 0.2617, 0.7507], ["S", "32h", 0.0008, 0.3439, 0.4986], ["S", "32h", 0.0015, 0.2502, 0.6653], ["S", "32h", 0.0014, 0.0002, 0.9147], ["S", "32h", 0.0158, 0.0814, 0.7512]], "relaxed_in": "r²SCAN", "starting_structure": "a calculated one from the Materials Project"}, "values": {"host_band_gap_eV": 3.95, "stable_charges": [1, 0, -1], "transition_levels": [{"charges": "+1/0", "above_valence_band_eV": 1.37, "below_conduction_band_eV": 2.58}, {"charges": "0/-1", "above_valence_band_eV": 1.56, "below_conduction_band_eV": 2.39}], "formation_energy_with_fermi_level_at_valence_band_top_eV": {"+1": 0.28, "0": 1.65, "-1": 3.21}, "formation_energy_with_fermi_level_in_mid_gap_eV": 1.23, "growth_for_these_energies": {"favours_the_defect": "most", "chemical_potentials_from_elements_at_0_K_eV": {"Ga": -0.6, "Ca": -4.22}, "in_equilibrium_with": ["solid Ga₂S₃ from the Materials Project", "solid GaS from the Materials Project"]}, "opposite_growth": {"chemical_potentials_from_elements_at_0_K_eV": {"Ga": -2.16, "Ca": -4.92}, "in_equilibrium_with": ["elemental S", "solid CaS from the Materials Project"], "adds_to_formation_energy_eV": 0.85}, "unpaired_electrons": {"+1": 0, "0": 1, "-1": 0}, "capture_of_a_carrier": {"charge_before": 0, "captures": "electron", "zero_phonon_line_eV": 2.39, "relaxation_energy_eV": 0.81, "mean_phonon_energy_meV": 25, "huang_rhys_factor": 32.2, "classical_barrier_to_nonradiative_capture_eV": 0.77, "emission_peak_if_radiative_eV": 1.58, "emission_width_at_300_K_eV": 0.5}}, "ground_state": {"method": "r²SCAN", "program": "our DFT code", "energy_above_hull_meV_per_atom": 0, "magnetic_order": "none"}, "notes_on_the_results": {"notes": ["Charges from +1 to −1 were calculated, in a supercell of 56 atoms whose images lie 11.8 Å apart. There, at one mean-value k-point, away from Γ, VASP relaxed 14 defect structures with PBEsol, and then, with r²SCAN, the best at each charge that the defect held. A relaxation stops, often at its first step in the second functional, once it is predicted to gain under 4 meV more in the first or 8 meV in the second, and that gain is counted. One that runs out of steps may have up to 50 meV left. The size correction (after Kumagai and Oba) uses a static permittivity of 8.9 to 11.3 by axis. Of three sites it is on the one that is lowest at a charge of +1, by 0.30 and 0.32 eV in PBEsol. Its other charges were started only there, and on another site its levels may differ.", "Aligned by the mean electrostatic potential, HSE06's valence-band top lies 0.39 eV below r²SCAN's, and its conduction-band bottom 0.34 eV above r²SCAN's, whose gap is 3.22 eV with the supercell's settings. Unless it is said below, a deep level stays put while those edges move, so its depth changes by that edge's shift.", "At a charge of +1, it has 4 S at 2.29 to 2.51 Å, where Ca had 8 S at 3.00 to 3.06 Å (of which 4 S are now 3.47 to 4.18 Å away), and lies 1.2 Å off the site. At a charge of 0, with one unpaired electron and 52% of the atoms' spin on one Ga, it has 4 S at 2.46 to 2.83 Å, where Ca had 8 S at 3.00 to 3.06 Å (of which 4 S are now 3.28 to 3.84 Å away), and lies 0.8 Å off the site. At a charge of −1, it has 8 S at 3.07 to 3.12 Å, where Ca had 8 S at 3.00 to 3.06 Å.", "At a charge of 0 the defect can capture an electron from the conduction-band bottom, which frees 2.39 eV. The atoms then move, by 7.5 amu^½ Å in mass-weighted distance, and give 0.81 eV to phonons, so the emission peaks at 1.58 eV. Of that relaxation, 0.16 eV is the correction for the cell's size, mostly for the ions' polarisation beyond it. The motion and its forces are only those within the cell. By the forces that set off that motion, the phonons' mean energy is 25 meV, and so the Huang–Rhys factor is 32. That makes the band 0.34 eV wide at half its height in the cold, and 0.50 eV at 300 K. The two states' parabolas cross 0.77 eV up, which is the classical barrier to capture without light. Any error in HSE06's gap passes into these energies. Stiff modes rule the phonons' mean energy, so the Huang–Rhys factor is a lower bound. The electron is taken from its band's edge, though by this method it first traps itself in this crystal, by perhaps 0.17 eV, which would lower the zero-phonon line by as much. In our tests in GaN, this method's emission peaks were 0.15 to 0.9 eV too low.", "With the Fermi level less than 0.74 eV below the conduction-band bottom its energy is below zero, so it would form until it had pushed the Fermi level back.", "The charge 0 is stable by only 0.10 eV, which is within this method's error, so it may not be stable at all. Only the nearest neighbours are listed, so longer bonds may be left out. HSE06 often makes so wide a gap too narrow, by a few tenths of an eV or, in the widest, by over 2 eV, so levels may lie further from one edge or both than is given, and one just inside the true gap may be missed. The edges' error also passes into the formation energies of charged states, and of those with a shallow or localised carrier."], "on_the_method": {"known_error": "This sort of defect wasn't checked systematically, but donors' levels deeper than 0.1 eV were 0.4 eV from measured ones on average, and anion vacancies' 0.6 eV; formation energies were 0.5 eV off for Schottky and Frenkel pairs, nearly all in halides, and a like calculation of neutral oxygen vacancies was 0.8 eV off."}}, "run_times": {"this_property": ["Our DFT code, r²SCAN single point (56 atoms, 2×2×2 k-mesh): 32 s on 4 vCPUs (AMD EPYC).", "Our DFT code, HSE06 single point with band energies (56 atoms, 4 k-points, bands at 4 k-points): 9.2 min on 32 vCPUs (AMD EPYC).", "Our DFT code, r²SCAN single point with band energies (56 atoms, 3×3×3 k-mesh, bands at 4 k-points): 23 s on 16 vCPUs (AMD EPYC).", "Our DFT code, r²SCAN DFPT Γ-point phonons, permittivity and Born charges with their ground state (56 atoms, 2×2×2 k-mesh, further k-points of its own for the field's response): 4.0 min on 16 vCPUs (AMD EPYC).", "pydefect, finite-size charge corrections, 15 runs: 2 to 3 s each on 4 vCPUs (AMD EPYC), summing to 33 s.", "Its runs, timed or not, include those on the perfect crystal, and any on an element, but not those behind its hull of competing phases."]}}